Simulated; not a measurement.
{"formula": "MnCrSb2O8", "space_group": "Cmmm", "property": "phonon spectrum", "method": {"name": "harmonic phonons by finite displacements in r²SCAN+U", "program": "The DFT code for the forces and phonopy 4.13 for the interpolation, with our own scripts for the force constants and sums", "known_error": "In our tests of r²SCAN on magnetic insulators, mostly with a U, the highest optical frequency at Γ, without any longitudinal shift, was typically 1% from the measured one and at worst 35% (17 crystals), and the entropy, which lacks the spins' part, up to 22% too low (4)."}, "notes": ["The force constants are from frozen waves at 8 distinct wavevectors, on a superlattice that is at least 9 Å across.", "Its magnetic state has less symmetry than its space group, as has any distortion that comes with it, which can split modes, and where it makes two kinds of one named point, the softer is listed.", "The LO–TO splitting is from Born charges and ε∞ found by perturbation theory with PBEsol+U, on the crystal as relaxed in PBEsol+U, with a U of 2.8 eV on Cr and 3.9 eV on Mn, so the longitudinal modes and the highest frequency are less sure than the rest.", "The optical frequencies at Γ are without the shift of the longitudinal modes.", "The sums over the modes are given whether or not the crystal survives to each temperature, and leave out anharmonicity, thermal expansion and the spins' part.", "An instability between the calculated wavevectors could be missed, as could a weak one to a uniform strain.", "The Debye temperature is that of a Debye spectrum with the same mean frequency, and can lie far from the usual one, which rests on the sound waves.", "Wavevectors q are in the reciprocal axes of the conventional cell.", "The values leave out spin–orbit coupling.", "The remaining notes are on the crystal's structure and ground state.", "In our tests on oxides, the gap in r²SCAN with a U missed measured ones by 0.5 eV on average, and was about as often too wide as too narrow.", "r²SCAN+U can choose the wrong magnetic order, or give one to a crystal that really has none."], "caution": "Some of these results are doubtful; see the notes after them.", "values": {"has_imaginary_modes": false, "highest_frequency_cm-1": 792, "optical_frequencies_at_gamma_cm-1": [124, 143, 188, 200, 231, 247, 268, 279, 290, 298, 299, 304, 307, 351, 369, 374, 387, 389, 503, 510, 516, 516, 582, 593, 593, 602, 609, 618, 651, 670, 694, 716, 761], "highest_longitudinal_frequency_at_gamma_cm-1": 779, "frequencies_at_zone_boundary_cm-1": {"q = (0, 0, 1/2)": [87, 101, 101, 122, 192, 208, 226, 233, 243, 257, 270, 270, 284, 285, 286, 309, 328, 342, 364, 368, 440, 504, 522, 541, 571, 572, 586, 597, 617, 644, 651, 663, 700, 711, 743, 744], "q = (1, 0, 0)": [93, 101, 115, 120, 172, 206, 218, 218, 227, 251, 269, 269, 277, 297, 304, 311, 354, 362, 393, 395, 411, 510, 515, 523, 534, 536, 551, 575, 604, 617, 618, 672, 692, 721, 723, 778], "q = (1/2, 1/2, 0)": [101, 132, 145, 161, 164, 184, 191, 207, 248, 268, 269, 274, 276, 287, 289, 316, 353, 368, 382, 384, 411, 519, 519, 525, 540, 541, 560, 602, 607, 633, 636, 682, 687, 692, 750, 784], "q = (1, 0, 1/2)": [125, 125, 134, 140, 199, 213, 225, 238, 246, 252, 257, 263, 281, 293, 296, 304, 326, 328, 348, 378, 468, 515, 530, 535, 549, 552, 559, 585, 587, 608, 618, 663, 699, 722, 744, 753], "q = (1/2, 1/2, 1/2)": [142, 143, 163, 168, 170, 180, 228, 232, 257, 259, 265, 270, 287, 301, 302, 316, 325, 328, 345, 346, 443, 489, 530, 537, 550, 556, 563, 576, 617, 641, 652, 685, 714, 724, 731, 733]}, "dispersion_cm-1": {"(ζ, 0, 0)": {"ζ = 0": [0, 0, 0, 124, 143, 188, 200, 231, 250, 268, 279, 290, 297, 299, 304, 346, 351, 374, 387, 389, 404, 503, 510, 516, 517, 583, 593, 593, 602, 609, 618, 651, 694, 716, 761, 779], "ζ = 1/2*": [88, 89, 127, 169, 184, 186, 200, 244, 245, 269, 280, 283, 286, 291, 302, 305, 350, 350, 375, 384, 414, 513, 513, 530, 532, 548, 569, 574, 598, 615, 657, 675, 695, 704, 747, 792], "ζ = 1": [93, 101, 115, 120, 172, 206, 218, 218, 227, 251, 269, 269, 277, 297, 304, 311, 354, 362, 393, 395, 411, 510, 515, 523, 534, 536, 551, 575, 604, 617, 618, 672, 692, 721, 723, 778]}, "(0, ζ, 0)": {"ζ = 0": [0, 0, 0, 124, 143, 188, 200, 232, 247, 268, 279, 290, 299, 304, 307, 351, 369, 371, 374, 387, 389, 503, 510, 516, 535, 583, 593, 593, 609, 618, 651, 670, 694, 702, 716, 761], "ζ = 1/2*": [21, 86, 133, 139, 171, 175, 202, 208, 221, 227, 263, 282, 286, 296, 317, 337, 363, 372, 385, 390, 408, 503, 516, 521, 525, 563, 579, 598, 613, 618, 633, 671, 672, 719, 721, 770], "ζ = 1": [93, 101, 115, 120, 172, 206, 218, 218, 227, 251, 269, 269, 277, 297, 304, 311, 354, 362, 393, 395, 411, 510, 515, 523, 534, 536, 551, 575, 604, 617, 618, 672, 692, 721, 723, 778]}, "(0, 0, ζ)": {"ζ = 0": [0, 0, 0, 124, 143, 189, 200, 231, 247, 268, 279, 290, 297, 299, 304, 307, 351, 369, 376, 387, 389, 510, 516, 516, 582, 593, 593, 602, 608, 618, 651, 670, 694, 704, 718, 761], "ζ = 1/4*": [49, 52, 120, 135, 148, 166, 225, 233, 254, 259, 270, 275, 282, 294, 311, 314, 339, 356, 359, 383, 417, 510, 519, 523, 574, 585, 590, 600, 618, 628, 652, 666, 696, 709, 727, 756], "ζ = 1/2": [87, 101, 101, 122, 192, 208, 226, 233, 243, 257, 270, 270, 284, 285, 286, 309, 328, 342, 364, 368, 440, 504, 522, 541, 571, 572, 586, 597, 617, 644, 651, 663, 700, 711, 743, 744]}}, "density_of_states": {"bin_width_cm-1": 40, "percent_of_modes": [0, 1, 3, 7, 6, 7, 10, 10, 7, 5, 2, 1, 4, 9, 8, 5, 5, 5, 5, 2]}, "mean_frequency_cm-1": 407, "mean_frequency_by_element_cm-1": {"Mn": 287, "Cr": 302, "Sb": 241, "O": 477}, "debye_temperature_of_the_mean_frequency_K": 782, "widest_gap_cm-1": 18, "branch_groups": [{"branches": 21, "range_cm-1": [0, 468], "kinetic_energy_percent": {"O": 48, "Sb": 26, "Mn": 13, "Cr": 13}}, {"branches": 15, "range_cm-1": [486, 792], "kinetic_energy_percent": {"O": 93}}], "zero_point_energy_meV_per_atom": 75.8, "vibrational_free_energy_meV_per_atom": {"50 K": 76, "100 K": 75, "200 K": 68, "298 K": 56, "600 K": -18, "1000 K": -171}, "vibrational_entropy_J_per_K_mol_atoms": {"50 K": 0.6, "100 K": 2.9, "200 K": 9.5, "298 K": 15.8, "600 K": 30.3, "1000 K": 42.3}, "isochoric_heat_capacity_J_per_K_mol_atoms": {"50 K": 1.5, "100 K": 5.9, "200 K": 13.5, "298 K": 17.9, "600 K": 22.7, "1000 K": 24.1}, "isochoric_specific_heat_at_298_K_J_per_g_K": 0.449, "mean_on_site_force_constant_N_per_m": {"Mn": 312, "Cr": 328, "Sb": 573, "O": 247}, "rms_displacement_along_one_axis_at_298_K_Å": null, "rms_displacement_along_one_axis_at_0_K_Å": null, "rms_displacement_by_axis_at_298_K_Å": null}, "structure": {"cell": {"a": 6.42, "b": 6.768, "c": 6.093}, "sites": [["Mn", "2a", 0, 0, 0], ["Cr", "2d", 0, 0, 0.5], ["Sb", "4l", 0, 0.5, 0.2485], ["O", "4i", 0, 0.3117, 0], ["O", "4j", 0, 0.3068, 0.5], ["O", "8o", 0.1932, 0, 0.2486]], "relaxed_in": "r²SCAN+U (U = 1.7 eV on Mn and 1 eV on Cr)", "starting_structure": "a calculated one from the Alexandria database"}, "ground_state": {"method": "r²SCAN+U", "program": "dft", "energy_above_hull_meV_per_atom": 18, "magnetic_order": "antiferromagnetic"}, "notes_on_the_results": {"notes": ["No mode is imaginary at the wavevectors that were calculated. Between them the interpolation dips to 25i cm⁻¹ in a few modes, which is probably its own error. Calculated directly at q = (0, 1/3, 0), where it gave 25i, the lowest mode is 42 cm⁻¹.", "The zone's boundary is listed only where a wave doubles the cell. The softest mode there has 47% of its kinetic energy on Sb, 31% on O and 22% on Cr, and moves the atoms mostly along a.", "The displacements are unsettled and may be far off, and the sums at 50 to 200 K are less sure than the rest, since they rest on the longest waves, which the interpolation makes too soft.", "The forces are those of its calculated antiferromagnetic order at 0 K.", "The dispersion's lines are in the reciprocal axes of the conventional cell, and run from Γ up to the wave that doubles the primitive cell. A point with * is interpolated, which is least sure for the lowest branches, and can make a real mode imaginary. At ζ = 0 the longitudinal modes have their shift for that direction. On a superlattice under 10 Å across, a low mode with * can be off by half or more, as one was in our test of HfVGe. The moments make some equivalent directions unlike. Each line is only one of those, and its indices don't say which. Here the interpolation may well make the lowest modes too soft."]}, "run_times": {"this_property": ["r²SCAN+U single point, 114 runs (spin-polarised): from 13 s (24 atoms, 96 k-points) to 4.6 min (144 atoms, 18 k-points) on 16 vCPUs (AMD EPYC), summing to 1.9 h.", "PBEsol+U single point, 4 runs (24 atoms, spin-polarised): from 12 s (24 k-points, light settings) to 15 s (36 k-points) on 4 vCPUs (AMD EPYC), summing to 54 s.", "PBEsol+U single point (24 atoms, 144 k-points, spin-polarised): 17 s on 16 vCPUs (AMD EPYC).", "PBEsol+U search for the lowest filling of the orbitals, 2 runs (24 atoms, 18 k-points, spin-polarised, light settings): 10 to 13 s each on 4 vCPUs (AMD EPYC).", "PBEsol+U relaxation (24 atoms, 36 k-points, spin-polarised, 6 steps): 13 s on 16 vCPUs (AMD EPYC).", "PBEsol+U single point with band energies, 2 runs (24 atoms, 144 k-points, spin-polarised): 16 s (bands at 26 k-points) and 32 s (bands at 104 k-points) on 16 vCPUs (AMD EPYC).", "PBEsol+U DFPT permittivity and Born charges with their ground state (24 atoms, 105 k-points, further k-points of its own for the field's response, spin-polarised): 84 s on 16 vCPUs (AMD EPYC).", "phonopy, phonon spectrum and thermal properties from given force constants (12 atoms): 2 s on 4 vCPUs (AMD EPYC).", "phonopy, phonon density of states from given force constants (12 atoms): 2 s on 4 vCPUs (AMD EPYC).", "phonopy, phonon dispersion from given force constants (12 atoms): 1 s on 4 vCPUs (AMD EPYC).", "Together these used 32 vCPU-hours."]}}